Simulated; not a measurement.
{"material": "amorphous Sn₀.₉Hf₀.₁O₁.₂₂N₀.₅₂ on GaN", "family": "amorphous insulators on GaN and silicon carbide", "design": {"channel": "GaN", "host": "Sn", "guest": "Hf", "share": 0.1, "nitrogen": 0.3}, "what": "one periodic stack of amorphous Sn₀.₉Hf₀.₁O₁.₂₂N₀.₅₂ and GaN(0001), with two interfaces", "formula": "Ga120Hf4Sn38H18N144O57", "method": "Quenched from the melt with the learned potential PET-MAD, and partly relaxed in r²SCAN with the channel's inner planes held. The barriers use this stack's line-up, HSE06 edges for the channel, and dielectric-dependent PBE0 edges for the vibrating glass. The channel is two mirrored halves, whose backs are capped with hydrogen and face each other across a gap.", "check_against_measurements": {"summary": "Barriers for holes were compared with 18 photoemission values from three groups, mostly of simple oxides on GaN. A change of insulator within one group's values was 0.63 eV off, against 1.03 eV for predicting no change, but among the metal oxides alone it was hardly better than predicting no change. Barriers for electrons failed the same check (1.6 eV off, no better than no change), and oxynitrides, the interface's own dipole and the other properties are unchecked.", "properties": {"barrier for holes": {"bar": "missed, with an error in a change of 0.63 eV, where 0.5 was allowed and predicting no change gives 1.03", "least_change_taken_as_resolved": "0.65 eV"}}, "failed": {"barrier for electrons": "an error in a change of 1.63 eV, against a bar of 0.50 and 1.60 for predicting no change"}}, "caveats": ["The hybrid's gaps of these glasses can miss those of real films by about 2 eV either way. Silica's is 9.9 eV against a measured 8.9 (Afanas'ev and Stesmans, 2000), and MgO's barriers on GaN are 2.3 eV for holes and 0.1 for electrons, against a measured 1.2 and 2.8 (Supardan and colleagues, 2019)."], "caution": "Some of these results are doubtful; see the notes after them.", "quench_ps": 14.1, "barriers_ev": {"electrons": 0.05, "holes": -0.702}, "r2scan_gap_at_one_k_point_ev": 0.726, "largest_force_left_ev_angstrom": 0.237, "structure_from_learned_potential": {"lattice_angstrom": [[9.567, 5.524, 0.0], [-9.567, 5.524, 0.0], [0.0, 0.0, 46.445]], "sites_fractional": [["Ga", 0.0061, 0.5102, 0.6055], ["Ga", 0.1707, 0.8382, 0.6049], ["Ga", 0.0011, 0.0016, 0.6034], ["Ga", 0.1683, 0.3367, 0.6021], ["Ga", 0.3355, 0.6689, 0.6032], ["Ga", 0.3358, 0.1692, 0.6035], ["Ga", 0.5037, 0.5021, 0.6044], ["Ga", 0.6691, 0.8354, 0.6027], ["Ga", 0.5018, 0.0042, 0.6025], ["Ga", 0.6685, 0.3379, 0.6052], ["Ga", 0.835, 0.6675, 0.6058], ["Ga", 0.8355, 0.1726, 0.6023], ["N", 0.1718, 0.6721, 0.5903], ["N", 0.3355, 0.0041, 0.5899], ["N", 0.1668, 0.168, 0.5904], ["N", 0.3369, 0.503, 0.5905], ["N", 0.5019, 0.8351, 0.5904], ["N", 0.5021, 0.3362, 0.5903], ["N", 0.6688, 0.6684, 0.5905], ["N", 0.8354, 0.0035, 0.5904], ["N", 0.6684, 0.1717, 0.5898], ["N", 0.8363, 0.5031, 0.591], ["N", 0.0014, 0.8352, 0.591], ["N", 0.0035, 0.3407, 0.5901], ["Ga", 0.1668, 0.6671, 0.5483], ["Ga", 0.3333, 0.0003, 0.548], ["Ga", 0.1668, 0.1665, 0.548], ["Ga", 0.3345, 0.5006, 0.548], ["Ga", 0.5001, 0.8335, 0.5479], ["Ga", 0.5008, 0.3337, 0.5483], ["Ga", 0.6672, 0.6662, 0.5483], ["Ga", 0.8339, 0.0006, 0.5479], ["Ga", 0.6668, 0.168, 0.548], ["Ga", 0.8336, 0.5002, 0.5488], ["Ga", 1.0, 0.8329, 0.5486], ["Ga", 0.0003, 0.3351, 0.5481], ["N", 0.0, 0.5, 0.5344], ["N", 0.1667, 0.8333, 0.5344], ["N", 0.0, 0.0, 0.5344], ["N", 0.1667, 0.3333, 0.5344], ["N", 0.3333, 0.6667, 0.5344], ["N", 0.3333, 0.1667, 0.5344], ["N", 0.5, 0.5, 0.5344], ["N", 0.6667, 0.8333, 0.5344], ["N", 0.5, 0.0, 0.5344], ["N", 0.6667, 0.3333, 0.5344], ["N", 0.8333, 0.6667, 0.5344], ["N", 0.8333, 0.1667, 0.5344], ["Ga", 0.0, 0.5, 0.4923], ["Ga", 0.1667, 0.8333, 0.4923], ["Ga", 0.0, 0.0, 0.4923], ["Ga", 0.1667, 0.3333, 0.4923], ["Ga", 0.3333, 0.6667, 0.4923], ["Ga", 0.3333, 0.1667, 0.4923], ["Ga", 0.5, 0.5, 0.4923], ["Ga", 0.6667, 0.8333, 0.4923], ["Ga", 0.5, 0.0, 0.4923], ["Ga", 0.6667, 0.3333, 0.4923], ["Ga", 0.8333, 0.6667, 0.4923], ["Ga", 0.8333, 0.1667, 0.4923], ["N", 0.1667, 0.6667, 0.4785], ["N", 0.3333, 1.0, 0.4785], ["N", 0.1667, 0.1667, 0.4785], ["N", 0.3333, 0.5, 0.4785], ["N", 0.5, 0.8333, 0.4785], ["N", 0.5, 0.3333, 0.4785], ["N", 0.6667, 0.6667, 0.4785], ["N", 0.8333, 1.0, 0.4785], ["N", 0.6667, 0.1667, 0.4785], ["N", 0.8333, 0.5, 0.4785], ["N", 0.0, 0.8333, 0.4785], ["N", 1.0, 0.3333, 0.4785], ["Ga", 0.1667, 0.6667, 0.4364], ["Ga", 0.3333, 1.0, 0.4364], ["Ga", 0.1667, 0.1667, 0.4364], ["Ga", 0.3333, 0.5, 0.4364], ["Ga", 0.5, 0.8333, 0.4364], ["Ga", 0.5, 0.3333, 0.4364], ["Ga", 0.6667, 0.6667, 0.4364], ["Ga", 0.8333, 1.0, 0.4364], ["Ga", 0.6667, 0.1667, 0.4364], ["Ga", 0.8333, 0.5, 0.4364], ["Ga", 0.0, 0.8333, 0.4364], ["Ga", 1.0, 0.3333, 0.4364], ["N", 0.0, 0.5, 0.4226], ["N", 0.1667, 0.8333, 0.4226], ["N", 0.0, 0.0, 0.4226], ["N", 0.1667, 0.3333, 0.4226], ["N", 0.3333, 0.6667, 0.4226], ["N", 0.3333, 0.1667, 0.4226], ["N", 0.5, 0.5, 0.4226], ["N", 0.6667, 0.8333, 0.4226], ["N", 0.5, 0.0, 0.4226], ["N", 0.6667, 0.3333, 0.4226], ["N", 0.8333, 0.6667, 0.4226], ["N", 0.8333, 0.1667, 0.4226], ["Ga", 0.0, 0.5, 0.3804], ["Ga", 0.1667, 0.8333, 0.3804], ["Ga", 0.0, 0.0, 0.3804], ["Ga", 0.1667, 0.3333, 0.3804], ["Ga", 0.3333, 0.6667, 0.3804], ["Ga", 0.3333, 0.1667, 0.3804], ["Ga", 0.5, 0.5, 0.3804], ["Ga", 0.6667, 0.8333, 0.3804], ["Ga", 0.5, 0.0, 0.3804], ["Ga", 0.6667, 0.3333, 0.3804], ["Ga", 0.8333, 0.6667, 0.3804], ["Ga", 0.8333, 0.1667, 0.3804], ["N", 0.1667, 0.6667, 0.3666], ["N", 0.3333, 1.0, 0.3666], ["N", 0.1667, 0.1667, 0.3666], ["N", 0.3333, 0.5, 0.3666], ["N", 0.5, 0.8333, 0.3666], ["N", 0.5, 0.3333, 0.3666], ["N", 0.6667, 0.6667, 0.3666], ["N", 0.8333, 1.0, 0.3666], ["N", 0.6667, 0.1667, 0.3666], ["N", 0.8333, 0.5, 0.3666], ["N", 0.0, 0.8333, 0.3666], ["N", 1.0, 0.3333, 0.3666], ["H", 0.3333, 1.0, 0.3447], ["H", 0.1667, 0.1667, 0.3447], ["H", 0.3333, 0.5, 0.3447], ["H", 0.5, 0.8333, 0.3447], ["H", 0.6667, 0.6667, 0.3447], ["H", 0.6667, 0.1667, 0.3447], ["H", 0.8333, 0.5, 0.3447], ["H", 0.0, 0.8333, 0.3447], ["H", 1.0, 0.3333, 0.3447], ["Ga", 0.999, 0.4932, 0.001], ["Ga", 0.1663, 0.8267, 0.0011], ["Ga", 0.9957, 0.9989, 0.002], ["Ga", 0.1751, 0.337, 0.9977], ["Ga", 0.3339, 0.669, 0.9983], ["Ga", 0.3332, 0.1657, 0.0059], ["Ga", 0.5006, 0.5045, 0.9969], ["Ga", 0.6621, 0.8324, 0.0017], ["Ga", 0.505, 0.0032, 0.9984], ["Ga", 0.6702, 0.3375, 0.9986], ["Ga", 0.8373, 0.6661, 0.0046], ["Ga", 0.8354, 0.1642, 0.9997], ["N", 0.1641, 0.6616, 0.0145], ["N", 0.3346, 0.9984, 0.013], ["N", 0.1665, 0.1658, 0.0139], ["N", 0.3369, 0.503, 0.0132], ["N", 0.4966, 0.836, 0.0145], ["N", 0.5004, 0.3346, 0.0129], ["N", 0.6666, 0.6661, 0.0141], ["N", 0.8307, 0.9986, 0.0151], ["N", 0.6698, 0.1701, 0.0125], ["N", 0.8337, 0.4951, 0.0152], ["N", 0.005, 0.8368, 0.0153], ["N", 0.0038, 0.328, 0.0136], ["Ga", 0.1666, 0.6653, 0.056], ["Ga", 0.3339, 0.9984, 0.0562], ["Ga", 0.1656, 0.1674, 0.0564], ["Ga", 0.334, 0.5008, 0.0549], ["Ga", 0.4987, 0.8332, 0.0558], ["Ga", 0.5021, 0.3358, 0.0558], ["Ga", 0.6655, 0.6663, 0.056], ["Ga", 0.8324, 0.9999, 0.0565], ["Ga", 0.6673, 0.1672, 0.0551], ["Ga", 0.8337, 0.4984, 0.0566], ["Ga", 0.0014, 0.8343, 0.0567], ["Ga", 0.0008, 0.3323, 0.0555], ["N", 0.0, 0.5, 0.0697], ["N", 0.1667, 0.8333, 0.0697], ["N", 0.0, 0.0, 0.0697], ["N", 0.1667, 0.3333, 0.0697], ["N", 0.3333, 0.6667, 0.0697], ["N", 0.3333, 0.1667, 0.0697], ["N", 0.5, 0.5, 0.0697], ["N", 0.6667, 0.8333, 0.0697], ["N", 0.5, 0.0, 0.0697], ["N", 0.6667, 0.3333, 0.0697], ["N", 0.8333, 0.6667, 0.0697], ["N", 0.8333, 0.1667, 0.0697], ["Ga", 0.0, 0.5, 0.1118], ["Ga", 0.1667, 0.8333, 0.1118], ["Ga", 0.0, 0.0, 0.1118], ["Ga", 0.1667, 0.3333, 0.1118], ["Ga", 0.3333, 0.6667, 0.1118], ["Ga", 0.3333, 0.1667, 0.1118], ["Ga", 0.5, 0.5, 0.1118], ["Ga", 0.6667, 0.8333, 0.1118], ["Ga", 0.5, 0.0, 0.1118], ["Ga", 0.6667, 0.3333, 0.1118], ["Ga", 0.8333, 0.6667, 0.1118], ["Ga", 0.8333, 0.1667, 0.1118], ["N", 0.1667, 0.6667, 0.1256], ["N", 0.3333, 1.0, 0.1256], ["N", 0.1667, 0.1667, 0.1256], ["N", 0.3333, 0.5, 0.1256], ["N", 0.5, 0.8333, 0.1256], ["N", 0.5, 0.3333, 0.1256], ["N", 0.6667, 0.6667, 0.1256], ["N", 0.8333, 1.0, 0.1256], ["N", 0.6667, 0.1667, 0.1256], ["N", 0.8333, 0.5, 0.1256], ["N", 0.0, 0.8333, 0.1256], ["N", 1.0, 0.3333, 0.1256], ["Ga", 0.1667, 0.6667, 0.1678], ["Ga", 0.3333, 1.0, 0.1678], ["Ga", 0.1667, 0.1667, 0.1678], ["Ga", 0.3333, 0.5, 0.1678], ["Ga", 0.5, 0.8333, 0.1678], ["Ga", 0.5, 0.3333, 0.1678], ["Ga", 0.6667, 0.6667, 0.1678], ["Ga", 0.8333, 1.0, 0.1678], ["Ga", 0.6667, 0.1667, 0.1678], ["Ga", 0.8333, 0.5, 0.1678], ["Ga", 0.0, 0.8333, 0.1678], ["Ga", 1.0, 0.3333, 0.1678], ["N", 0.0, 0.5, 0.1815], ["N", 0.1667, 0.8333, 0.1815], ["N", 0.0, 0.0, 0.1815], ["N", 0.1667, 0.3333, 0.1815], ["N", 0.3333, 0.6667, 0.1815], ["N", 0.3333, 0.1667, 0.1815], ["N", 0.5, 0.5, 0.1815], ["N", 0.6667, 0.8333, 0.1815], ["N", 0.5, 0.0, 0.1815], ["N", 0.6667, 0.3333, 0.1815], ["N", 0.8333, 0.6667, 0.1815], ["N", 0.8333, 0.1667, 0.1815], ["Ga", 0.0, 0.5, 0.2237], ["Ga", 0.1667, 0.8333, 0.2237], ["Ga", 0.0, 0.0, 0.2237], ["Ga", 0.1667, 0.3333, 0.2237], ["Ga", 0.3333, 0.6667, 0.2237], ["Ga", 0.3333, 0.1667, 0.2237], ["Ga", 0.5, 0.5, 0.2237], ["Ga", 0.6667, 0.8333, 0.2237], ["Ga", 0.5, 0.0, 0.2237], ["Ga", 0.6667, 0.3333, 0.2237], ["Ga", 0.8333, 0.6667, 0.2237], ["Ga", 0.8333, 0.1667, 0.2237], ["N", 0.1667, 0.6667, 0.2375], ["N", 0.3333, 1.0, 0.2375], ["N", 0.1667, 0.1667, 0.2375], ["N", 0.3333, 0.5, 0.2375], ["N", 0.5, 0.8333, 0.2375], ["N", 0.5, 0.3333, 0.2375], ["N", 0.6667, 0.6667, 0.2375], ["N", 0.8333, 1.0, 0.2375], ["N", 0.6667, 0.1667, 0.2375], ["N", 0.8333, 0.5, 0.2375], ["N", 0.0, 0.8333, 0.2375], ["N", 1.0, 0.3333, 0.2375], ["H", 0.3333, 1.0, 0.2594], ["H", 0.1667, 0.1667, 0.2594], ["H", 0.3333, 0.5, 0.2594], ["H", 0.5, 0.8333, 0.2594], ["H", 0.6667, 0.6667, 0.2594], ["H", 0.6667, 0.1667, 0.2594], ["H", 0.8333, 0.5, 0.2594], ["H", 0.0, 0.8333, 0.2594], ["H", 1.0, 0.3333, 0.2594], ["O", 0.9797, 0.1323, 0.7413], ["O", 0.8017, 0.4456, 0.7673], ["Sn", 0.1666, 0.5066, 0.7996], ["O", 0.2808, 0.7309, 0.9054], ["N", 0.6492, 0.0103, 0.6911], ["Sn", 0.252, 0.088, 0.7349], ["Sn", 0.3899, 0.3987, 0.7802], ["O", 0.1499, 0.8098, 0.9613], ["N", 0.2433, 0.2643, 0.7521], ["O", 0.1801, 0.6975, 0.8039], ["Sn", 0.8567, 0.8154, 0.825], ["N", 0.4984, 0.1651, 0.6973], ["O", 0.976, 0.657, 0.9156], ["N", 0.52, 0.5133, 0.9567], ["Sn", 0.1646, 0.1541, 0.6686], ["Sn", 0.3492, 0.8595, 0.8342], ["Hf", 0.3019, 0.3367, 0.8508], ["Sn", 0.9704, 0.0788, 0.8676], ["O", 0.9498, 0.1116, 0.911], ["O", 0.1961, 0.8582, 0.6435], ["O", 0.3513, 0.6685, 0.6454], ["O", 0.6385, 0.8521, 0.9634], ["O", 0.4718, 0.8485, 0.8005], ["O", 0.6544, 0.4703, 0.901], ["O", 0.8441, 0.3397, 0.6893], ["N", 0.3508, 0.4478, 0.8904], ["Sn", 0.8411, 0.5173, 0.6721], ["N", 0.0233, 0.5309, 0.6469], ["Sn", 0.6181, 0.4497, 0.8596], ["N", 0.4, 0.7256, 0.8533], ["O", 0.7074, 0.3627, 0.8335], ["N", 0.3225, 0.3309, 0.6914], ["Sn", 0.5138, 0.8421, 0.6664], ["O", 0.3106, 0.931, 0.7461], ["Sn", 0.8342, 0.8281, 0.6643], ["N", 0.827, 0.6638, 0.6466], ["O", 0.6734, 0.3625, 0.9588], ["O", 0.5255, 0.0042, 0.642], ["O", 0.4957, 0.6721, 0.6934], ["Sn", 0.8886, 0.5428, 0.8185], ["O", 0.9946, 0.0052, 0.6453], ["Sn", 0.794, 0.9552, 0.9355], ["O", 0.2018, 0.8753, 0.8623], ["Sn", 0.2659, 0.57, 0.8801], ["Sn", 0.0051, 0.3518, 0.6649], ["Sn", 0.3562, 0.3769, 0.9309], ["N", 0.4823, 0.1943, 0.727], ["O", 0.5131, 0.3157, 0.7835], ["N", 0.3738, 0.2007, 0.9248], ["O", 0.5733, 0.5414, 0.751], ["Sn", 0.6409, 0.0617, 0.8812], ["N", 0.7266, 0.2487, 0.9025], ["O", 0.5118, 0.0312, 0.9584], ["Sn", 0.1349, 0.6306, 0.9369], ["Sn", 0.6066, 0.7158, 0.7302], ["O", 0.7328, 0.1707, 0.7376], ["O", 0.452, 0.022, 0.9028], ["O", 0.3587, 0.834, 0.693], ["O", 0.8648, 0.6583, 0.9662], ["Sn", 0.0153, 0.2941, 0.9376], ["O", 0.1729, 0.4796, 0.6948], ["N", 0.811, 0.6337, 0.8484], ["O", 0.0006, 0.6591, 0.6974], ["O", 0.3286, 0.1806, 0.6434], ["Sn", 0.8059, 0.0457, 0.7189], ["Sn", 0.6746, 0.1763, 0.6666], ["Hf", 0.7034, 0.565, 0.9382], ["Sn", 0.4926, 0.6854, 0.8193], ["O", 0.1533, 0.0206, 0.698], ["N", 0.3216, 0.6869, 0.9588], ["N", 0.6624, 0.3389, 0.6468], ["N", 0.0969, 0.9753, 0.7646], ["O", 0.803, 0.7744, 0.9253], ["N", 0.187, 0.3213, 0.9576], ["Sn", 0.1785, 0.8681, 0.7835], ["Sn", 0.3004, 0.0723, 0.8871], ["O", 0.173, 0.1578, 0.8715], ["O", 0.8588, 0.1772, 0.8609], ["N", 0.4383, 0.2452, 0.8548], ["N", 0.6328, 0.9125, 0.9074], ["O", 0.6735, 0.8361, 0.6437], ["O", 0.0095, 0.1975, 0.6899], ["Sn", 0.1381, 0.3253, 0.7253], ["O", 0.8777, 0.1338, 0.7901], ["N", 0.6934, 0.8142, 0.8074], ["O", 0.6693, 0.4681, 0.7003], ["O", 0.9576, 0.4126, 0.8074], ["Sn", 0.4942, 0.3271, 0.6706], ["N", 0.3251, 0.0022, 0.8112], ["Sn", 0.635, 0.3945, 0.7425], ["O", 0.7915, 0.8477, 0.7056], ["Sn", 0.5595, 0.2039, 0.9306], ["O", 0.1095, 0.9314, 0.9063], ["O", 0.9704, 0.7426, 0.8022], ["O", 0.1868, 0.4435, 0.8423], ["Sn", 0.8491, 0.2891, 0.7715], ["O", 0.8993, 0.8749, 0.8686], ["O", 0.9919, 0.0259, 0.8237], ["Sn", 0.002, 0.7498, 0.8766], ["Sn", 0.6698, 0.9725, 0.7889], ["O", 0.1673, 0.3392, 0.6431], ["O", 0.8424, 0.1951, 0.642], ["O", 0.8461, 0.1505, 0.9595], ["Sn", 0.1651, 0.7202, 0.6725], ["O", 0.066, 0.3987, 0.7596], ["N", 0.073, 0.4463, 0.9058], ["O", 0.0027, 0.4645, 0.9616], ["O", 0.9975, 0.5565, 0.8579], ["Hf", 0.496, 0.0055, 0.7241], ["Sn", 0.9019, 0.3717, 0.8793], ["Sn", 0.4625, 0.8468, 0.934], ["O", 0.4963, 0.5018, 0.8329], ["Hf", 0.0032, 0.8379, 0.9414], ["O", 0.5442, 0.0415, 0.8448], ["Sn", 0.5153, 0.1815, 0.8172], ["Sn", 0.0617, 0.1217, 0.7834], ["N", 0.3646, 0.5661, 0.7855], ["Sn", 0.3444, 0.5031, 0.6695], ["O", 0.226, 0.2729, 0.809], ["O", 0.6523, 0.1514, 0.7913], ["O", 0.4906, 0.4891, 0.6448], ["O", 0.9658, 0.975, 0.9626], ["N", 0.6285, 0.901, 0.7455]]}, "structure_after_r2scan": {"lattice_angstrom": [[9.567, 5.524, 0.0], [-9.567, 5.524, 0.0], [0.0, 0.0, 46.445]], "sites_fractional": [["Ga", 0.0056, 0.5096, 0.6055], ["Ga", 0.1702, 0.8377, 0.6047], ["Ga", 0.0016, 0.0025, 0.603], ["Ga", 0.1684, 0.3369, 0.6022], ["Ga", 0.3352, 0.6681, 0.6034], ["Ga", 0.3351, 0.1693, 0.6037], ["Ga", 0.5026, 0.5011, 0.6049], ["Ga", 0.6691, 0.8353, 0.6027], ["Ga", 0.5013, 0.0029, 0.6026], ["Ga", 0.6672, 0.3369, 0.6054], ["Ga", 0.8344, 0.6672, 0.6063], ["Ga", 0.8346, 0.1719, 0.6027], ["N", 0.1715, 0.6716, 0.5901], ["N", 0.3354, 0.0041, 0.5899], ["N", 0.1672, 0.1689, 0.5901], ["N", 0.3368, 0.5027, 0.5903], ["N", 0.5015, 0.8342, 0.59], ["N", 0.5016, 0.336, 0.5902], ["N", 0.6683, 0.6676, 0.5906], ["N", 0.8353, 0.0039, 0.5901], ["N", 0.6676, 0.1713, 0.5898], ["N", 0.8356, 0.5028, 0.5912], ["N", 0.0007, 0.8349, 0.5908], ["N", 0.003, 0.3402, 0.5901], ["Ga", 0.167, 0.6672, 0.5484], ["Ga", 0.3332, 0.0004, 0.5482], ["Ga", 0.1669, 0.1667, 0.548], ["Ga", 0.3345, 0.5007, 0.5482], ["Ga", 0.5, 0.8333, 0.548], ["Ga", 0.5007, 0.3338, 0.5485], ["Ga", 0.6672, 0.6662, 0.5486], ["Ga", 0.8337, 0.0006, 0.548], ["Ga", 0.6667, 0.168, 0.5481], ["Ga", 0.8336, 0.5004, 0.549], ["Ga", 0.9997, 0.8327, 0.5487], ["Ga", 0.0004, 0.335, 0.5482], ["N", 0.0, 0.5, 0.5344], ["N", 0.1667, 0.8333, 0.5344], ["N", 0.0, 0.0, 0.5344], ["N", 0.1667, 0.3333, 0.5344], ["N", 0.3333, 0.6667, 0.5344], ["N", 0.3333, 0.1667, 0.5344], ["N", 0.5, 0.5, 0.5344], ["N", 0.6667, 0.8333, 0.5344], ["N", 0.5, 0.0, 0.5344], ["N", 0.6667, 0.3333, 0.5344], ["N", 0.8333, 0.6667, 0.5344], ["N", 0.8333, 0.1667, 0.5344], ["Ga", 0.0, 0.5, 0.4923], ["Ga", 0.1667, 0.8333, 0.4923], ["Ga", 0.0, 0.0, 0.4923], ["Ga", 0.1667, 0.3333, 0.4923], ["Ga", 0.3333, 0.6667, 0.4923], ["Ga", 0.3333, 0.1667, 0.4923], ["Ga", 0.5, 0.5, 0.4923], ["Ga", 0.6667, 0.8333, 0.4923], ["Ga", 0.5, 0.0, 0.4923], ["Ga", 0.6667, 0.3333, 0.4923], ["Ga", 0.8333, 0.6667, 0.4923], ["Ga", 0.8333, 0.1667, 0.4923], ["N", 0.1667, 0.6667, 0.4785], ["N", 0.3333, 1.0, 0.4785], ["N", 0.1667, 0.1667, 0.4785], ["N", 0.3333, 0.5, 0.4785], ["N", 0.5, 0.8333, 0.4785], ["N", 0.5, 0.3333, 0.4785], ["N", 0.6667, 0.6667, 0.4785], ["N", 0.8333, 1.0, 0.4785], ["N", 0.6667, 0.1667, 0.4785], ["N", 0.8333, 0.5, 0.4785], ["N", 0.0, 0.8333, 0.4785], ["N", 1.0, 0.3333, 0.4785], ["Ga", 0.1667, 0.6667, 0.4364], ["Ga", 0.3333, 1.0, 0.4364], ["Ga", 0.1667, 0.1667, 0.4364], ["Ga", 0.3333, 0.5, 0.4364], ["Ga", 0.5, 0.8333, 0.4364], ["Ga", 0.5, 0.3333, 0.4364], ["Ga", 0.6667, 0.6667, 0.4364], ["Ga", 0.8333, 1.0, 0.4364], ["Ga", 0.6667, 0.1667, 0.4364], ["Ga", 0.8333, 0.5, 0.4364], ["Ga", 0.0, 0.8333, 0.4364], ["Ga", 1.0, 0.3333, 0.4364], ["N", 0.0, 0.5, 0.4226], ["N", 0.1667, 0.8333, 0.4226], ["N", 0.0, 0.0, 0.4226], ["N", 0.1667, 0.3333, 0.4226], ["N", 0.3333, 0.6667, 0.4226], ["N", 0.3333, 0.1667, 0.4226], ["N", 0.5, 0.5, 0.4226], ["N", 0.6667, 0.8333, 0.4226], ["N", 0.5, 0.0, 0.4226], ["N", 0.6667, 0.3333, 0.4226], ["N", 0.8333, 0.6667, 0.4226], ["N", 0.8333, 0.1667, 0.4226], ["Ga", 0.0, 0.5, 0.3804], ["Ga", 0.1667, 0.8333, 0.3804], ["Ga", 0.0, 0.0, 0.3804], ["Ga", 0.1667, 0.3333, 0.3804], ["Ga", 0.3333, 0.6667, 0.3804], ["Ga", 0.3333, 0.1667, 0.3804], ["Ga", 0.5, 0.5, 0.3804], ["Ga", 0.6667, 0.8333, 0.3804], ["Ga", 0.5, 0.0, 0.3804], ["Ga", 0.6667, 0.3333, 0.3804], ["Ga", 0.8333, 0.6667, 0.3804], ["Ga", 0.8333, 0.1667, 0.3804], ["N", 0.1667, 0.6667, 0.3666], ["N", 0.3333, 1.0, 0.3666], ["N", 0.1667, 0.1667, 0.3666], ["N", 0.3333, 0.5, 0.3666], ["N", 0.5, 0.8333, 0.3666], ["N", 0.5, 0.3333, 0.3666], ["N", 0.6667, 0.6667, 0.3666], ["N", 0.8333, 1.0, 0.3666], ["N", 0.6667, 0.1667, 0.3666], ["N", 0.8333, 0.5, 0.3666], ["N", 0.0, 0.8333, 0.3666], ["N", 1.0, 0.3333, 0.3666], ["H", 0.3333, 1.0, 0.3447], ["H", 0.1667, 0.1667, 0.3447], ["H", 0.3333, 0.5, 0.3447], ["H", 0.5, 0.8333, 0.3447], ["H", 0.6667, 0.6667, 0.3447], ["H", 0.6667, 0.1667, 0.3447], ["H", 0.8333, 0.5, 0.3447], ["H", 0.0, 0.8333, 0.3447], ["H", 1.0, 0.3333, 0.3447], ["Ga", 0.9958, 0.4908, 0.0006], ["Ga", 0.163, 0.8242, 0.0006], ["Ga", 0.9927, 0.9966, 0.0016], ["Ga", 0.1698, 0.3339, 0.9969], ["Ga", 0.3304, 0.6667, 0.9978], ["Ga", 0.3308, 0.164, 0.0056], ["Ga", 0.4973, 0.5019, 0.9966], ["Ga", 0.6592, 0.8305, 0.0015], ["Ga", 0.5021, 0.0007, 0.9983], ["Ga", 0.6671, 0.3348, 0.9984], ["Ga", 0.834, 0.6635, 0.0042], ["Ga", 0.832, 0.1616, 0.9992], ["N", 0.1612, 0.6594, 0.0143], ["N", 0.3316, 0.996, 0.0128], ["N", 0.1636, 0.1638, 0.0135], ["N", 0.3329, 0.5002, 0.0127], ["N", 0.4933, 0.8334, 0.0143], ["N", 0.4984, 0.3328, 0.0129], ["N", 0.6638, 0.6641, 0.0138], ["N", 0.8281, 0.9968, 0.0149], ["N", 0.6671, 0.1677, 0.0124], ["N", 0.8312, 0.493, 0.015], ["N", 0.0019, 0.8343, 0.015], ["N", 0.0002, 0.3257, 0.0134], ["Ga", 0.1664, 0.665, 0.0558], ["Ga", 0.3335, 0.9981, 0.056], ["Ga", 0.1652, 0.1672, 0.0561], ["Ga", 0.3334, 0.5004, 0.0546], ["Ga", 0.4982, 0.8329, 0.0557], ["Ga", 0.5017, 0.3356, 0.0557], ["Ga", 0.6651, 0.6661, 0.0558], ["Ga", 0.8321, 0.9999, 0.0563], ["Ga", 0.6671, 0.167, 0.055], ["Ga", 0.8334, 0.4981, 0.0564], ["Ga", 0.0009, 0.834, 0.0565], ["Ga", 0.0004, 0.332, 0.0553], ["N", 0.0, 0.5, 0.0697], ["N", 0.1667, 0.8333, 0.0697], ["N", 0.0, 0.0, 0.0697], ["N", 0.1667, 0.3333, 0.0697], ["N", 0.3333, 0.6667, 0.0697], ["N", 0.3333, 0.1667, 0.0697], ["N", 0.5, 0.5, 0.0697], ["N", 0.6667, 0.8333, 0.0697], ["N", 0.5, 0.0, 0.0697], ["N", 0.6667, 0.3333, 0.0697], ["N", 0.8333, 0.6667, 0.0697], ["N", 0.8333, 0.1667, 0.0697], ["Ga", 0.0, 0.5, 0.1118], ["Ga", 0.1667, 0.8333, 0.1118], ["Ga", 0.0, 0.0, 0.1118], ["Ga", 0.1667, 0.3333, 0.1118], ["Ga", 0.3333, 0.6667, 0.1118], ["Ga", 0.3333, 0.1667, 0.1118], ["Ga", 0.5, 0.5, 0.1118], ["Ga", 0.6667, 0.8333, 0.1118], ["Ga", 0.5, 0.0, 0.1118], ["Ga", 0.6667, 0.3333, 0.1118], ["Ga", 0.8333, 0.6667, 0.1118], ["Ga", 0.8333, 0.1667, 0.1118], ["N", 0.1667, 0.6667, 0.1256], ["N", 0.3333, 1.0, 0.1256], ["N", 0.1667, 0.1667, 0.1256], ["N", 0.3333, 0.5, 0.1256], ["N", 0.5, 0.8333, 0.1256], ["N", 0.5, 0.3333, 0.1256], ["N", 0.6667, 0.6667, 0.1256], ["N", 0.8333, 1.0, 0.1256], ["N", 0.6667, 0.1667, 0.1256], ["N", 0.8333, 0.5, 0.1256], ["N", 0.0, 0.8333, 0.1256], ["N", 1.0, 0.3333, 0.1256], ["Ga", 0.1667, 0.6667, 0.1678], ["Ga", 0.3333, 1.0, 0.1678], ["Ga", 0.1667, 0.1667, 0.1678], ["Ga", 0.3333, 0.5, 0.1678], ["Ga", 0.5, 0.8333, 0.1678], ["Ga", 0.5, 0.3333, 0.1678], ["Ga", 0.6667, 0.6667, 0.1678], ["Ga", 0.8333, 1.0, 0.1678], ["Ga", 0.6667, 0.1667, 0.1678], ["Ga", 0.8333, 0.5, 0.1678], ["Ga", 0.0, 0.8333, 0.1678], ["Ga", 1.0, 0.3333, 0.1678], ["N", 0.0, 0.5, 0.1815], ["N", 0.1667, 0.8333, 0.1815], ["N", 0.0, 0.0, 0.1815], ["N", 0.1667, 0.3333, 0.1815], ["N", 0.3333, 0.6667, 0.1815], ["N", 0.3333, 0.1667, 0.1815], ["N", 0.5, 0.5, 0.1815], ["N", 0.6667, 0.8333, 0.1815], ["N", 0.5, 0.0, 0.1815], ["N", 0.6667, 0.3333, 0.1815], ["N", 0.8333, 0.6667, 0.1815], ["N", 0.8333, 0.1667, 0.1815], ["Ga", 0.0, 0.5, 0.2237], ["Ga", 0.1667, 0.8333, 0.2237], ["Ga", 0.0, 0.0, 0.2237], ["Ga", 0.1667, 0.3333, 0.2237], ["Ga", 0.3333, 0.6667, 0.2237], ["Ga", 0.3333, 0.1667, 0.2237], ["Ga", 0.5, 0.5, 0.2237], ["Ga", 0.6667, 0.8333, 0.2237], ["Ga", 0.5, 0.0, 0.2237], ["Ga", 0.6667, 0.3333, 0.2237], ["Ga", 0.8333, 0.6667, 0.2237], ["Ga", 0.8333, 0.1667, 0.2237], ["N", 0.1667, 0.6667, 0.2375], ["N", 0.3333, 1.0, 0.2375], ["N", 0.1667, 0.1667, 0.2375], ["N", 0.3333, 0.5, 0.2375], ["N", 0.5, 0.8333, 0.2375], ["N", 0.5, 0.3333, 0.2375], ["N", 0.6667, 0.6667, 0.2375], ["N", 0.8333, 1.0, 0.2375], ["N", 0.6667, 0.1667, 0.2375], ["N", 0.8333, 0.5, 0.2375], ["N", 0.0, 0.8333, 0.2375], ["N", 1.0, 0.3333, 0.2375], ["H", 0.3333, 1.0, 0.2594], ["H", 0.1667, 0.1667, 0.2594], ["H", 0.3333, 0.5, 0.2594], ["H", 0.5, 0.8333, 0.2594], ["H", 0.6667, 0.6667, 0.2594], ["H", 0.6667, 0.1667, 0.2594], ["H", 0.8333, 0.5, 0.2594], ["H", 0.0, 0.8333, 0.2594], ["H", 1.0, 0.3333, 0.2594], ["O", 0.9717, 0.1275, 0.7406], ["O", 0.7937, 0.4366, 0.7731], ["Sn", 0.1594, 0.4914, 0.7999], ["O", 0.2678, 0.7165, 0.9045], ["N", 0.6451, 0.0108, 0.6908], ["Sn", 0.24, 0.0752, 0.7343], ["Sn", 0.3843, 0.3783, 0.7801], ["O", 0.1405, 0.8021, 0.9609], ["N", 0.23, 0.2493, 0.7522], ["O", 0.1631, 0.6776, 0.8029], ["Sn", 0.8444, 0.8012, 0.8246], ["N", 0.4873, 0.1534, 0.6962], ["O", 0.9645, 0.6481, 0.9152], ["N", 0.5117, 0.5053, 0.9561], ["Sn", 0.1634, 0.1575, 0.6684], ["Sn", 0.3325, 0.8371, 0.8343], ["Hf", 0.2934, 0.3225, 0.8503], ["Sn", 0.9618, 0.0656, 0.8668], ["O", 0.9405, 0.0995, 0.9103], ["O", 0.1919, 0.8553, 0.6431], ["O", 0.3512, 0.6674, 0.6447], ["O", 0.6318, 0.8459, 0.9634], ["O", 0.4562, 0.8285, 0.8007], ["O", 0.6447, 0.4588, 0.901], ["O", 0.8443, 0.3402, 0.6885], ["N", 0.3355, 0.4317, 0.8905], ["Sn", 0.8359, 0.5154, 0.673], ["N", 0.022, 0.5304, 0.6468], ["Sn", 0.6123, 0.4334, 0.8595], ["N", 0.3805, 0.7008, 0.8526], ["O", 0.7198, 0.3471, 0.8394], ["N", 0.3218, 0.3305, 0.6916], ["Sn", 0.5167, 0.8398, 0.6663], ["O", 0.2927, 0.9101, 0.7453], ["Sn", 0.8407, 0.8355, 0.6646], ["N", 0.8289, 0.6667, 0.6472], ["O", 0.6665, 0.356, 0.9585], ["O", 0.5253, 0.0007, 0.6416], ["O", 0.4996, 0.6762, 0.6921], ["Sn", 0.8819, 0.5309, 0.8171], ["O", 0.9979, 0.0092, 0.6441], ["Sn", 0.7845, 0.9458, 0.9352], ["O", 0.1913, 0.8621, 0.8623], ["Sn", 0.2465, 0.5493, 0.8801], ["Sn", 0.0053, 0.3526, 0.6651], ["Sn", 0.346, 0.3658, 0.931], ["N", 0.4691, 0.1751, 0.7264], ["O", 0.4975, 0.2824, 0.7864], ["N", 0.3664, 0.1906, 0.925], ["O", 0.5479, 0.4909, 0.753], ["Sn", 0.6317, 0.0488, 0.8812], ["N", 0.7184, 0.235, 0.9027], ["O", 0.5062, 0.0249, 0.9582], ["Sn", 0.1251, 0.6241, 0.9365], ["Sn", 0.6185, 0.7104, 0.7315], ["O", 0.7436, 0.1965, 0.7372], ["O", 0.4411, 0.0078, 0.9032], ["O", 0.3524, 0.8264, 0.6921], ["O", 0.8557, 0.6507, 0.9658], ["Sn", 0.0029, 0.2857, 0.936], ["O", 0.1727, 0.479, 0.6953], ["N", 0.799, 0.6188, 0.8468], ["O", 0.9984, 0.6589, 0.6974], ["O", 0.3259, 0.1812, 0.6431], ["Sn", 0.7926, 0.0456, 0.7204], ["Sn", 0.67, 0.176, 0.6673], ["Hf", 0.6948, 0.5558, 0.9378], ["Sn", 0.4816, 0.6682, 0.819], ["O", 0.1479, 0.0166, 0.6965], ["N", 0.314, 0.6798, 0.958], ["N", 0.6591, 0.3381, 0.6468], ["N", 0.0845, 0.9609, 0.7638], ["O", 0.7937, 0.7662, 0.9248], ["N", 0.1749, 0.3148, 0.9567], ["Sn", 0.1655, 0.8528, 0.7828], ["Sn", 0.2908, 0.06, 0.8875], ["O", 0.1644, 0.1423, 0.8707], ["O", 0.8449, 0.1596, 0.8604], ["N", 0.4311, 0.2285, 0.8552], ["N", 0.622, 0.8977, 0.9069], ["O", 0.6779, 0.8392, 0.6431], ["O", 0.0131, 0.2007, 0.6892], ["Sn", 0.1321, 0.3205, 0.7258], ["O", 0.8675, 0.1166, 0.7897], ["N", 0.6817, 0.8015, 0.8071], ["O", 0.667, 0.4544, 0.7017], ["O", 0.9521, 0.3962, 0.8096], ["Sn", 0.4917, 0.3234, 0.6718], ["N", 0.3103, 0.9796, 0.8111], ["Sn", 0.6272, 0.3671, 0.7448], ["O", 0.8037, 0.871, 0.7038], ["Sn", 0.5531, 0.1963, 0.9304], ["O", 0.1019, 0.9228, 0.9063], ["O", 0.9604, 0.7324, 0.8016], ["O", 0.1727, 0.4204, 0.8424], ["Sn", 0.8441, 0.2784, 0.7741], ["O", 0.8911, 0.861, 0.8683], ["O", 0.9803, 0.0111, 0.8233], ["Sn", 0.9918, 0.7367, 0.8758], ["Sn", 0.6531, 0.9577, 0.7885], ["O", 0.1677, 0.3418, 0.6429], ["O", 0.8406, 0.1981, 0.6419], ["O", 0.8378, 0.1435, 0.9589], ["Sn", 0.1603, 0.7171, 0.6721], ["O", 0.0598, 0.3918, 0.7603], ["N", 0.0517, 0.4323, 0.9039], ["O", 0.9961, 0.4593, 0.9611], ["O", 0.9948, 0.5538, 0.8573], ["Hf", 0.4764, 0.984, 0.7233], ["Sn", 0.8807, 0.3585, 0.8757], ["Sn", 0.4518, 0.8401, 0.9331], ["O", 0.4896, 0.4856, 0.8336], ["Hf", 0.9938, 0.8304, 0.941], ["O", 0.5297, 0.0182, 0.8452], ["Sn", 0.4984, 0.1561, 0.8183], ["Sn", 0.052, 0.1089, 0.7829], ["N", 0.3538, 0.5434, 0.7864], ["Sn", 0.348, 0.5063, 0.6706], ["O", 0.2186, 0.2518, 0.8092], ["O", 0.645, 0.1393, 0.7931], ["O", 0.4883, 0.4862, 0.6449], ["O", 0.9586, 0.9678, 0.9623], ["N", 0.6131, 0.9092, 0.7451]]}, "definitions": "The barrier for holes is the channel's valence edge less the insulator's, and that for electrons is the insulator's conduction edge less the channel's. By our own rule, the glass's valence edge passes over one filled level for every 20 anions, which in oxides usually puts it 0.2 to 0.7 eV under the highest, and with nitrogen can put it further. Its conduction edge passes over up to as many empty levels that are spread over fewer than ten atoms.", "notes_on_the_results": {"known_limit": "Against 12 measured cases on GaN and SiC, ten of this method's conduction edges were within about 0.8 eV, as often high as low. MgO's was about 3 eV too low, and that of an oxide of Al and Ti 1.5 eV too high. So a change in the barrier for electrons between insulators was no better than predicting none. "}, "run_times": ["r²SCAN and HSE06 on the channel's crystal (4 atoms): 11 s on 16 vCPUs (Intel Xeon).", "melt, quench and vibrations of the glass with PET-MAD, 6 runs (112 atoms): 2,591 to 2,926 s each on 4 vCPUs (AMD EPYC).", "r²SCAN relaxation of the glass in the DFT code, 6 runs (112 atoms): 140 to 654 s each on 16 vCPUs (AMD EPYC, Intel Xeon).", "levels of the glass in the DFT code, once with HSE06 and twice with dielectric-dependent PBE0, 5 runs (112 atoms): 381 to 610 s each on 16 vCPUs (AMD EPYC, Intel Xeon).", "melt and quench of the insulator on the channel with PET-MAD, 10 runs (291 atoms): 1,044 to 2,365 s each on 16 vCPUs (AMD EPYC).", "r²SCAN relaxation of the stack in the DFT code, 10 runs (381 atoms): 440 to 945 s each on 16 vCPUs (AMD EPYC, Intel Xeon)."]}